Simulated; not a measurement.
{"series": "Ions by the loss of X from IrX2, in the gas", "what_changes": "the ligand X", "about": "These values are gathered from the members' own records, and the series may have further members that aren't given here. A pair of members is compared in the methods that have both. The methods disagree on it if two put it in opposite orders, each by more than any stated margin, and it's otherwise too close to tell if one is within that margin. Signs are counted likewise. A percentage is null where the mean size is within the margin. Agreement between methods doesn't show that they're right.", "quantities": [{"quantity": "the threshold at 0 K of dissociative attachment, with the electron on what is lost, in eV", "methods_and_checks": ["A threshold is the least energy that an electron has to bring for the parts at rest, with no barrier or resonance calculated, and a negative one means that the step gives out energy. Single points in PySCF, in a triple-zeta basis with diffuse functions (quadruple zeta for CCSD(T)), on ωB97X-D3(BJ) structures, with a shared spin–orbit shift and, unless the value is vertical, zero-point energy. A member may never have been made. Each ion has the lowest form that any start reached. Other isomers weren't searched for, and may lie lower. Thresholds of attachment aren't checked against measurements."], "members": [{"member": "e⁻ + IrCp2 → IrCp + Cp⁻ (X = Cp)", "ωB97M-V": 2.79, "PBE0-D3(BJ)": 2.83, "r²SCAN-D4": 2.74, "B2GP-PLYP-D3(BJ)": 3.04}, {"member": "e⁻ + Ir(MeCp)2 → Ir(MeCp) + MeCp⁻ (X = MeCp, methylcyclopentadienyl)", "ωB97M-V": 3.04, "PBE0-D3(BJ)": 3.06, "r²SCAN-D4": 2.94, "B2GP-PLYP-D3(BJ)": 3.32}, {"member": "e⁻ + Ir(EtCp)2 → Ir(EtCp) + EtCp⁻ (X = EtCp, ethylcyclopentadienyl)", "ωB97M-V": 2.97, "PBE0-D3(BJ)": 2.97, "r²SCAN-D4": 2.84, "B2GP-PLYP-D3(BJ)": 3.21}, {"member": "e⁻ + Ir(allyl)2 → Ir(allyl) + allyl⁻ (X = allyl, allyl)", "ωB97M-V": 3.2, "PBE0-D3(BJ)": 3.23, "r²SCAN-D4": 3.29, "B2GP-PLYP-D3(BJ)": 3.12, "CCSD(T)": 3.07}, {"member": "e⁻ + IrH2 → IrH + H⁻ (X = H)", "ωB97M-V": 2.26, "PBE0-D3(BJ)": 2.4, "r²SCAN-D4": 2.44, "B2GP-PLYP-D3(BJ)": 2.49, "CCSD(T)": 2.38}, {"member": "e⁻ + IrMe2 → IrMe + CH3⁻ (X = Me)", "ωB97M-V": 2.55, "PBE0-D3(BJ)": 2.76, "r²SCAN-D4": 2.73, "B2GP-PLYP-D3(BJ)": 2.68, "CCSD(T)": 2.55}, {"member": "e⁻ + IrF2 → IrF + F⁻ (X = F)", "ωB97M-V": 1.58, "PBE0-D3(BJ)": 1.65, "r²SCAN-D4": 1.48, "B2GP-PLYP-D3(BJ)": 1.47, "CCSD(T)": 1.53}, {"member": "e⁻ + IrCl2 → IrCl + Cl⁻ (X = Cl)", "ωB97M-V": 0.33, "PBE0-D3(BJ)": 0.5, "r²SCAN-D4": 0.61, "B2GP-PLYP-D3(BJ)": 0.4, "CCSD(T)": 0.44}, {"member": "e⁻ + IrBr2 → IrBr + Br⁻ (X = Br)", "ωB97M-V": 0.04, "PBE0-D3(BJ)": 0.23, "r²SCAN-D4": 0.35, "B2GP-PLYP-D3(BJ)": 0.15, "CCSD(T)": 0.15}, {"member": "e⁻ + IrI2 → IrI + I⁻ (X = I)", "ωB97M-V": -0.33, "PBE0-D3(BJ)": -0.08, "r²SCAN-D4": 0.03, "B2GP-PLYP-D3(BJ)": -0.11, "CCSD(T)": -0.17}, {"member": "e⁻ + Ir(NH2)2 → Ir(NH2) + NH2⁻ (X = NH2, amido)", "ωB97M-V": 2.92, "PBE0-D3(BJ)": 3.1, "r²SCAN-D4": 3.14, "B2GP-PLYP-D3(BJ)": 3.03, "CCSD(T)": 2.99}, {"member": "e⁻ + Ir(NMe2)2 → Ir(NMe2) + NMe2⁻ (X = NMe2, dimethylamido)", "ωB97M-V": 2.82, "PBE0-D3(BJ)": 2.97, "r²SCAN-D4": 3.03, "B2GP-PLYP-D3(BJ)": 3.07, "CCSD(T)": 3.09}, {"member": "e⁻ + Ir(OH)2 → Ir(OH) + OH⁻ (X = OH, hydroxo)", "note": "The quartet of Ir(OH)2 lies too close to its doublet to be sure of its spin. In ωB97M-V, Ir(OH)2 is a mixture of spins (⟨S²⟩ is 0.94, against 0.75 for a pure doublet), and no energy is corrected for that.", "ωB97M-V": 2.21, "PBE0-D3(BJ)": 2.36, "r²SCAN-D4": 2.51, "B2GP-PLYP-D3(BJ)": 2.17, "CCSD(T)": 2.23}, {"member": "e⁻ + Ir(OMe)2 → Ir(OMe) + OCH3⁻ (X = OMe, methoxo)", "note": "The quartet of Ir(OMe)2 lies too close to its doublet to be sure of its spin.", "ωB97M-V": 2.0, "PBE0-D3(BJ)": 2.11, "r²SCAN-D4": 2.22, "B2GP-PLYP-D3(BJ)": 2.22, "CCSD(T)": 2.19}, {"member": "e⁻ + Ir(O2CH)2 → Ir(O2CH) + O2CH⁻ (X = O2CH, formato)", "note": "The singlet of Ir(O2CH) lies too close to its triplet to be sure of its spin.", "ωB97M-V": 1.55, "PBE0-D3(BJ)": 1.59, "r²SCAN-D4": 1.72, "B2GP-PLYP-D3(BJ)": 1.58, "CCSD(T)": 1.65}, {"member": "e⁻ + Ir(OAc)2 → Ir(OAc) + OAc⁻ (X = OAc, acetato)", "note": "The singlet of Ir(OAc) lies too close to its triplet to be sure of its spin.", "ωB97M-V": 1.89, "PBE0-D3(BJ)": 1.95, "r²SCAN-D4": 2.06, "B2GP-PLYP-D3(BJ)": 1.93}, {"member": "e⁻ + Ir(acac)2 → Ir(acac) + acac⁻ (X = acac, acetylacetonato)", "ωB97M-V": 2.33, "PBE0-D3(BJ)": 2.34, "r²SCAN-D4": 2.44, "B2GP-PLYP-D3(BJ)": 2.33}, {"member": "e⁻ + Ir(Me-amd)2 → Ir(Me-amd) + Me-amd⁻ (X = Me-amd, N,N'-dimethylacetamidinato)", "ωB97M-V": 3.32, "PBE0-D3(BJ)": 3.46, "r²SCAN-D4": 3.46, "B2GP-PLYP-D3(BJ)": 3.37}, {"member": "e⁻ + Ir(dmae)2 → Ir(dmae) + dmae⁻ (X = dmae, 2-dimethylaminoethoxo)", "ωB97M-V": 4.08, "PBE0-D3(BJ)": 4.03, "r²SCAN-D4": 4.08, "B2GP-PLYP-D3(BJ)": 4.11}], "agreement": {"margin": 0.05, "all methods": {"on_each_member's_sign": {"agree": 17, "disagree": 0, "too_close_to_tell": 2}, "on_each_pair's_order": {"agree": 154, "disagree": 11, "too_close_to_tell": 6}}, "PBE0-D3(BJ) against ωB97M-V": {"on_each_member's_sign": {"agree": 18, "disagree": 0, "too_close_to_tell": 1}, "on_each_pair's_order": {"agree": 163, "disagree": 1, "too_close_to_tell": 7}, "mean_difference": 0.101, "mean_absolute_difference_as_percent_of_the_mean_size": 4.8, "mean_absolute_difference_in_changes_between_members_as_percent_of_their_mean_size": 7.5}, "r²SCAN-D4 against ωB97M-V": {"on_each_member's_sign": {"agree": 17, "disagree": 0, "too_close_to_tell": 2}, "on_each_pair's_order": {"agree": 161, "disagree": 4, "too_close_to_tell": 6}, "mean_difference": 0.135, "mean_absolute_difference_as_percent_of_the_mean_size": 7.9, "mean_absolute_difference_in_changes_between_members_as_percent_of_their_mean_size": 13.2}, "B2GP-PLYP-D3(BJ) against ωB97M-V": {"on_each_member's_sign": {"agree": 18, "disagree": 0, "too_close_to_tell": 1}, "on_each_pair's_order": {"agree": 159, "disagree": 3, "too_close_to_tell": 9}, "mean_difference": 0.107, "mean_absolute_difference_as_percent_of_the_mean_size": 5.9, "mean_absolute_difference_in_changes_between_members_as_percent_of_their_mean_size": 11.0}, "CCSD(T) against ωB97M-V": {"on_each_member's_sign": {"agree": 11, "disagree": 0, "too_close_to_tell": 1}, "on_each_pair's_order": {"agree": 61, "disagree": 1, "too_close_to_tell": 4}, "mean_difference": 0.0808, "mean_absolute_difference_as_percent_of_the_mean_size": 6.1, "mean_absolute_difference_in_changes_between_members_as_percent_of_their_mean_size": 9.3}}}, {"quantity": "the threshold at 0 K of dissociative ionisation, in eV", "methods_and_checks": ["A threshold is the least energy that an electron has to bring for the parts at rest, with no barrier or resonance calculated, and a negative one means that the step gives out energy. Single points in PySCF, in a triple-zeta basis with diffuse functions (quadruple zeta for CCSD(T)), on ωB97X-D3(BJ) structures, with a shared spin–orbit shift and, unless the value is vertical, zero-point energy. A member may never have been made. Each ion has the lowest form that any start reached. Other isomers weren't searched for, and may lie lower. The check that follows covers only the members that are marked as within it. On 16 measured thresholds of dissociative ionisation (of halomethanes, three hydrides and three carbonyls), ωB97M-V is off by a mean of 0.25 eV (2.1%), which passes the limit of 3% that was set beforehand, as do its trends."], "members": [{"member": "e⁻ + IrCp2 → IrCp⁺ + Cp + 2 e⁻ (X = Cp)", "ωB97M-V": 10.97, "PBE0-D3(BJ)": 11.0, "r²SCAN-D4": 11.02, "B2GP-PLYP-D3(BJ)": 11.23}, {"member": "e⁻ + Ir(MeCp)2 → Ir(MeCp)⁺ + MeCp + 2 e⁻ (X = MeCp, methylcyclopentadienyl)", "ωB97M-V": 10.82, "PBE0-D3(BJ)": 10.82, "r²SCAN-D4": 10.82, "B2GP-PLYP-D3(BJ)": 11.11}, {"member": "e⁻ + Ir(EtCp)2 → Ir(EtCp)⁺ + EtCp + 2 e⁻ (X = EtCp, ethylcyclopentadienyl)", "ωB97M-V": 10.83, "PBE0-D3(BJ)": 10.81, "r²SCAN-D4": 10.79, "B2GP-PLYP-D3(BJ)": 11.09}, {"member": "e⁻ + Ir(allyl)2 → Ir(allyl)⁺ + allyl + 2 e⁻ (X = allyl, allyl)", "ωB97M-V": 10.54, "PBE0-D3(BJ)": 10.57, "r²SCAN-D4": 10.63, "B2GP-PLYP-D3(BJ)": 10.69, "CCSD(T)": 10.67}, {"member": "e⁻ + IrH2 → IrH⁺ + H + 2 e⁻ (X = H)", "ωB97M-V": 11.83, "PBE0-D3(BJ)": 11.8, "r²SCAN-D4": 11.95, "B2GP-PLYP-D3(BJ)": 11.82, "CCSD(T)": 11.84}, {"member": "e⁻ + IrMe2 → IrMe⁺ + CH3 + 2 e⁻ (X = Me)", "ωB97M-V": 10.9, "PBE0-D3(BJ)": 10.9, "r²SCAN-D4": 10.9, "B2GP-PLYP-D3(BJ)": 10.97, "CCSD(T)": 10.94}, {"member": "e⁻ + IrF2 → IrF⁺ + F + 2 e⁻ (X = F)", "ωB97M-V": 14.26, "PBE0-D3(BJ)": 14.21, "r²SCAN-D4": 14.26, "B2GP-PLYP-D3(BJ)": 14.25, "CCSD(T)": 14.25}, {"member": "e⁻ + IrCl2 → IrCl⁺ + Cl + 2 e⁻ (X = Cl)", "ωB97M-V": 12.94, "PBE0-D3(BJ)": 12.98, "r²SCAN-D4": 13.23, "B2GP-PLYP-D3(BJ)": 13.0, "CCSD(T)": 12.99}, {"member": "e⁻ + IrBr2 → IrBr⁺ + Br + 2 e⁻ (X = Br)", "ωB97M-V": 12.17, "PBE0-D3(BJ)": 12.29, "r²SCAN-D4": 12.46, "B2GP-PLYP-D3(BJ)": 12.23, "CCSD(T)": 12.22}, {"member": "e⁻ + IrI2 → IrI⁺ + I + 2 e⁻ (X = I)", "note": "The spin–orbit shift, which is only rough for a transition metal's ions, is 0.31 eV for this value.", "ωB97M-V": 11.25, "PBE0-D3(BJ)": 11.4, "r²SCAN-D4": 11.5, "B2GP-PLYP-D3(BJ)": 11.31, "CCSD(T)": 11.25}, {"member": "e⁻ + Ir(NH2)2 → Ir(NH2)⁺ + NH2 + 2 e⁻ (X = NH2, amido)", "ωB97M-V": 11.64, "PBE0-D3(BJ)": 11.61, "r²SCAN-D4": 11.74, "B2GP-PLYP-D3(BJ)": 11.75, "CCSD(T)": 11.85}, {"member": "e⁻ + Ir(NMe2)2 → Ir(NMe2)⁺ + NMe2 + 2 e⁻ (X = NMe2, dimethylamido)", "note": "The quartet of Ir(NMe2)⁺ lies too close to its doublet to be sure of its spin. In the reference determinant of CCSD(T), Ir(NMe2)⁺ is a mixture of spins (⟨S²⟩ is 0.97, against 0.75 for a pure doublet), which makes CCSD(T) less sure.", "ωB97M-V": 10.57, "PBE0-D3(BJ)": 10.61, "r²SCAN-D4": 10.65, "B2GP-PLYP-D3(BJ)": 10.69, "CCSD(T)": 10.8}, {"member": "e⁻ + Ir(OH)2 → Ir(OH)⁺ + OH + 2 e⁻ (X = OH, hydroxo)", "note": "The quartet of Ir(OH)2 lies too close to its doublet to be sure of its spin. In ωB97M-V, Ir(OH)2 is a mixture of spins (⟨S²⟩ is 0.94, against 0.75 for a pure doublet), and no energy is corrected for that.", "ωB97M-V": 12.62, "PBE0-D3(BJ)": 12.58, "r²SCAN-D4": 12.85, "B2GP-PLYP-D3(BJ)": 12.64, "CCSD(T)": 12.77}, {"member": "e⁻ + Ir(OMe)2 → Ir(OMe)⁺ + OCH3 + 2 e⁻ (X = OMe, methoxo)", "note": "ωB97M-V is 0.36 eV from CCSD(T) for this value, so the main value is unsure. The quartet of Ir(OMe)2 lies too close to its doublet to be sure of its spin.", "ωB97M-V": 11.71, "PBE0-D3(BJ)": 11.65, "r²SCAN-D4": 11.83, "B2GP-PLYP-D3(BJ)": 11.97, "CCSD(T)": 12.07}, {"member": "e⁻ + Ir(O2CH)2 → Ir(O2CH)⁺ + O2CH + 2 e⁻ (X = O2CH, formato)", "ωB97M-V": 13.09, "PBE0-D3(BJ)": 12.96, "r²SCAN-D4": 13.02, "B2GP-PLYP-D3(BJ)": 13.28, "CCSD(T)": 13.29}, {"member": "e⁻ + Ir(OAc)2 → Ir(OAc)⁺ + OAc + 2 e⁻ (X = OAc, acetato)", "ωB97M-V": 12.73, "PBE0-D3(BJ)": 12.54, "r²SCAN-D4": 12.56, "B2GP-PLYP-D3(BJ)": 12.74}, {"member": "e⁻ + Ir(acac)2 → Ir(acac)⁺ + acac + 2 e⁻ (X = acac, acetylacetonato)", "ωB97M-V": 11.79, "PBE0-D3(BJ)": 11.81, "r²SCAN-D4": 12.0, "B2GP-PLYP-D3(BJ)": 12.08}, {"member": "e⁻ + Ir(Me-amd)2 → Ir(Me-amd)⁺ + Me-amd + 2 e⁻ (X = Me-amd, N,N'-dimethylacetamidinato)", "ωB97M-V": 11.01, "PBE0-D3(BJ)": 10.97, "r²SCAN-D4": 10.92, "B2GP-PLYP-D3(BJ)": 11.21}, {"member": "e⁻ + Ir(dmae)2 → Ir(dmae)⁺ + dmae + 2 e⁻ (X = dmae, 2-dimethylaminoethoxo)", "ωB97M-V": 11.89, "PBE0-D3(BJ)": 11.59, "r²SCAN-D4": 11.53, "B2GP-PLYP-D3(BJ)": 12.05}], "agreement": {"margin": 0.05, "all methods": {"on_each_member's_sign": {"agree": 19, "disagree": 0}, "on_each_pair's_order": {"agree": 154, "disagree": 9, "too_close_to_tell": 8}}, "PBE0-D3(BJ) against ωB97M-V": {"on_each_member's_sign": {"agree": 19, "disagree": 0}, "on_each_pair's_order": {"agree": 160, "disagree": 3, "too_close_to_tell": 8}, "mean_difference": -0.0242, "mean_absolute_difference_as_percent_of_the_mean_size": 0.6, "mean_absolute_difference_in_changes_between_members_as_percent_of_their_mean_size": 9.5}, "r²SCAN-D4 against ωB97M-V": {"on_each_member's_sign": {"agree": 19, "disagree": 0}, "on_each_pair's_order": {"agree": 159, "disagree": 6, "too_close_to_tell": 6}, "mean_difference": 0.0579, "mean_absolute_difference_as_percent_of_the_mean_size": 1.1, "mean_absolute_difference_in_changes_between_members_as_percent_of_their_mean_size": 16.5}, "B2GP-PLYP-D3(BJ) against ωB97M-V": {"on_each_member's_sign": {"agree": 19, "disagree": 0}, "on_each_pair's_order": {"agree": 163, "disagree": 3, "too_close_to_tell": 5}, "mean_difference": 0.134, "mean_absolute_difference_as_percent_of_the_mean_size": 1.2, "mean_absolute_difference_in_changes_between_members_as_percent_of_their_mean_size": 10.8}, "CCSD(T) against ωB97M-V": {"on_each_member's_sign": {"agree": 12, "disagree": 0}, "on_each_pair's_order": {"agree": 63, "disagree": 1, "too_close_to_tell": 2}, "mean_difference": 0.118, "mean_absolute_difference_as_percent_of_the_mean_size": 1.0, "mean_absolute_difference_in_changes_between_members_as_percent_of_their_mean_size": 10.1}}}, {"quantity": "the threshold at 0 K of dissociative attachment, with the electron on what remains, in eV", "methods_and_checks": ["A threshold is the least energy that an electron has to bring for the parts at rest, with no barrier or resonance calculated, and a negative one means that the step gives out energy. Single points in PySCF, in a triple-zeta basis with diffuse functions (quadruple zeta for CCSD(T)), on ωB97X-D3(BJ) structures, with a shared spin–orbit shift and, unless the value is vertical, zero-point energy. A member may never have been made. Each ion has the lowest form that any start reached. Other isomers weren't searched for, and may lie lower. Thresholds of attachment aren't checked against measurements."], "members": [{"member": "e⁻ + IrCp2 → IrCp⁻ + Cp (X = Cp)", "ωB97M-V": 3.49, "PBE0-D3(BJ)": 3.46, "r²SCAN-D4": 3.22, "B2GP-PLYP-D3(BJ)": 3.75}, {"member": "e⁻ + Ir(MeCp)2 → Ir(MeCp)⁻ + MeCp (X = MeCp, methylcyclopentadienyl)", "ωB97M-V": 3.57, "PBE0-D3(BJ)": 3.52, "r²SCAN-D4": 3.27, "B2GP-PLYP-D3(BJ)": 3.87}, {"member": "e⁻ + Ir(EtCp)2 → Ir(EtCp)⁻ + EtCp (X = EtCp, ethylcyclopentadienyl)", "ωB97M-V": 3.57, "PBE0-D3(BJ)": 3.51, "r²SCAN-D4": 3.25, "B2GP-PLYP-D3(BJ)": 3.85}, {"member": "e⁻ + Ir(allyl)2 → Ir(allyl)⁻ + allyl (X = allyl, allyl)", "ωB97M-V": 3.03, "PBE0-D3(BJ)": 2.89, "r²SCAN-D4": 2.77, "B2GP-PLYP-D3(BJ)": 2.86, "CCSD(T)": 2.75}, {"member": "e⁻ + IrH2 → IrH⁻ + H (X = H)", "note": "In the reference determinant of B2GP-PLYP-D3(BJ), IrH⁻ is a mixture of spins (⟨S²⟩ is 1.06, against 0.75 for a pure doublet), which makes B2GP-PLYP-D3(BJ) less sure.", "ωB97M-V": 1.89, "PBE0-D3(BJ)": 1.8, "r²SCAN-D4": 1.82, "B2GP-PLYP-D3(BJ)": 1.82, "CCSD(T)": 1.68}, {"member": "e⁻ + IrMe2 → IrMe⁻ + CH3 (X = Me)", "note": "In the reference determinant of B2GP-PLYP-D3(BJ), IrMe⁻ is a mixture of spins (⟨S²⟩ is 0.98, against 0.75 for a pure doublet), which makes B2GP-PLYP-D3(BJ) less sure.", "ωB97M-V": 1.63, "PBE0-D3(BJ)": 1.61, "r²SCAN-D4": 1.51, "B2GP-PLYP-D3(BJ)": 1.6, "CCSD(T)": 1.39}, {"member": "e⁻ + IrF2 → IrF⁻ + F (X = F)", "ωB97M-V": 3.31, "PBE0-D3(BJ)": 3.14, "r²SCAN-D4": 2.99, "B2GP-PLYP-D3(BJ)": 3.07, "CCSD(T)": 2.97}, {"member": "e⁻ + IrCl2 → IrCl⁻ + Cl (X = Cl)", "note": "The doublet of IrCl⁻ lies too close to its quartet to be sure of its spin.", "ωB97M-V": 2.16, "PBE0-D3(BJ)": 2.18, "r²SCAN-D4": 2.24, "B2GP-PLYP-D3(BJ)": 2.03, "CCSD(T)": 1.97}, {"member": "e⁻ + IrBr2 → IrBr⁻ + Br (X = Br)", "note": "The doublet of IrBr⁻ lies too close to its quartet to be sure of its spin.", "ωB97M-V": 1.44, "PBE0-D3(BJ)": 1.57, "r²SCAN-D4": 1.65, "B2GP-PLYP-D3(BJ)": 1.45, "CCSD(T)": 1.36}, {"member": "e⁻ + IrI2 → IrI⁻ + I (X = I)", "note": "The spin–orbit shift, which is only rough for a transition metal's ions, is 0.35 eV for this value. The doublet of IrI⁻ lies too close to its quartet to be sure of its spin.", "ωB97M-V": 0.73, "PBE0-D3(BJ)": 0.95, "r²SCAN-D4": 1.0, "B2GP-PLYP-D3(BJ)": 0.87, "CCSD(T)": 0.74}, {"member": "e⁻ + Ir(NH2)2 → Ir(NH2)⁻ + NH2 (X = NH2, amido)", "note": "In the reference determinant of B2GP-PLYP-D3(BJ), Ir(NH2)⁻ is a mixture of spins (⟨S²⟩ is 1.00, against 0.75 for a pure doublet), which makes B2GP-PLYP-D3(BJ) less sure.", "ωB97M-V": 2.71, "PBE0-D3(BJ)": 2.72, "r²SCAN-D4": 2.72, "B2GP-PLYP-D3(BJ)": 2.77, "CCSD(T)": 2.62}, {"member": "e⁻ + Ir(NMe2)2 → Ir(NMe2)⁻ + NMe2 (X = NMe2, dimethylamido)", "note": "In the reference determinant of B2GP-PLYP-D3(BJ), Ir(NMe2)⁻ is a mixture of spins (⟨S²⟩ is 1.08, against 0.75 for a pure doublet), which makes B2GP-PLYP-D3(BJ) less sure.", "ωB97M-V": 2.47, "PBE0-D3(BJ)": 2.52, "r²SCAN-D4": 2.54, "B2GP-PLYP-D3(BJ)": 2.78, "CCSD(T)": 2.58}, {"member": "e⁻ + Ir(OH)2 → Ir(OH)⁻ + OH (X = OH, hydroxo)", "note": "The quartet of Ir(OH)2 lies too close to its doublet to be sure of its spin. In ωB97M-V, Ir(OH)2 is a mixture of spins (⟨S²⟩ is 0.94, against 0.75 for a pure doublet), and no energy is corrected for that. Its own record has more doubts.", "ωB97M-V": 2.75, "PBE0-D3(BJ)": 2.7, "r²SCAN-D4": 2.81, "B2GP-PLYP-D3(BJ)": 2.67, "CCSD(T)": 2.63}, {"member": "e⁻ + Ir(OMe)2 → Ir(OMe)⁻ + OCH3 (X = OMe, methoxo)", "note": "The methods disagree on the spin of Ir(OMe)⁻: the quartet is lower in r²SCAN-D4 and B2GP-PLYP-D3(BJ), by up to 0.05 eV. The relaxed Ir(OMe)⁻ is taken as the doublet in every method. The quartet of Ir(OMe)2 lies too close to its doublet to be sure of its spin. Its own record has more doubts.", "ωB97M-V": 2.18, "PBE0-D3(BJ)": 2.19, "r²SCAN-D4": 2.33, "B2GP-PLYP-D3(BJ)": 2.46, "CCSD(T)": 2.29}, {"member": "e⁻ + Ir(O2CH)2 → Ir(O2CH)⁻ (rearranged) + O2CH (X = O2CH, formato)", "note": "Ir(O2CH)⁻ has 1 stretched or broken Ir–O bond (4.04 Å). So this value isn't comparable with an intact ion's. The methods disagree on the spin of Ir(O2CH)⁻: the quartet is lower in r²SCAN-D4 and B2GP-PLYP-D3(BJ), by up to 0.05 eV. The relaxed Ir(O2CH)⁻ is taken as the doublet in every method. In the reference determinant of CCSD(T), Ir(O2CH)⁻ is a mixture of spins (⟨S²⟩ is 0.99, against 0.75 for a pure doublet), which makes CCSD(T) and B2GP-PLYP-D3(BJ) less sure.", "ωB97M-V": 3.14, "PBE0-D3(BJ)": 2.92, "r²SCAN-D4": 2.85, "B2GP-PLYP-D3(BJ)": 3.18, "CCSD(T)": 3.12}, {"member": "e⁻ + Ir(OAc)2 → Ir(OAc)⁻ (rearranged) + OAc (X = OAc, acetato)", "note": "Ir(OAc)⁻ has 1 stretched or broken Ir–O bond (4.08 Å). So this value isn't comparable with an intact ion's. The methods disagree on the spin of Ir(OAc)⁻: the quartet is lower in r²SCAN-D4 and B2GP-PLYP-D3(BJ), by up to 0.03 eV. The relaxed Ir(OAc)⁻ is taken as the doublet in every method. In the reference determinant of B2GP-PLYP-D3(BJ), Ir(OAc)⁻ is a mixture of spins (⟨S²⟩ is 1.17, against 0.75 for a pure doublet), which makes B2GP-PLYP-D3(BJ) less sure.", "ωB97M-V": 3.37, "PBE0-D3(BJ)": 3.13, "r²SCAN-D4": 3.04, "B2GP-PLYP-D3(BJ)": 3.25}, {"member": "e⁻ + Ir(acac)2 → Ir(acac)⁻ + acac (X = acac, acetylacetonato)", "note": "The doublet of Ir(acac)⁻ lies too close to its quartet to be sure of its spin.", "ωB97M-V": 4.32, "PBE0-D3(BJ)": 4.36, "r²SCAN-D4": 4.41, "B2GP-PLYP-D3(BJ)": 4.51}, {"member": "e⁻ + Ir(Me-amd)2 → Ir(Me-amd)⁻ (rearranged) + Me-amd (X = Me-amd, N,N'-dimethylacetamidinato)", "note": "Ir(Me-amd)⁻ has 1 stretched or broken Ir–N bond (3.11 Å). So this value isn't comparable with an intact ion's. The spin–orbit shift, which is only rough for a transition metal's ions, is 0.30 eV for this value. In the reference determinant of B2GP-PLYP-D3(BJ), Ir(Me-amd)⁻ is a mixture of spins (⟨S²⟩ is 1.14, against 0.75 for a pure doublet), which makes B2GP-PLYP-D3(BJ) less sure.", "ωB97M-V": 4.17, "PBE0-D3(BJ)": 4.25, "r²SCAN-D4": 4.12, "B2GP-PLYP-D3(BJ)": 4.51}, {"member": "e⁻ + Ir(dmae)2 → Ir(dmae)⁻ + dmae (X = dmae, 2-dimethylaminoethoxo)", "note": "The doublet of Ir(dmae)⁻ lies too close to its quartet to be sure of its spin.", "ωB97M-V": 5.24, "PBE0-D3(BJ)": 4.98, "r²SCAN-D4": 4.83, "B2GP-PLYP-D3(BJ)": 5.45}], "agreement": {"margin": 0.05, "all methods": {"on_each_member's_sign": {"agree": 19, "disagree": 0}, "on_each_pair's_order": {"agree": 156, "disagree": 4, "too_close_to_tell": 11}}, "PBE0-D3(BJ) against ωB97M-V": {"on_each_member's_sign": {"agree": 19, "disagree": 0}, "on_each_pair's_order": {"agree": 164, "disagree": 0, "too_close_to_tell": 7}, "mean_difference": -0.0405, "mean_absolute_difference_as_percent_of_the_mean_size": 3.4, "mean_absolute_difference_in_changes_between_members_as_percent_of_their_mean_size": 11.5}, "r²SCAN-D4 against ωB97M-V": {"on_each_member's_sign": {"agree": 19, "disagree": 0}, "on_each_pair's_order": {"agree": 161, "disagree": 1, "too_close_to_tell": 9}, "mean_difference": -0.0947, "mean_absolute_difference_as_percent_of_the_mean_size": 6.7, "mean_absolute_difference_in_changes_between_members_as_percent_of_their_mean_size": 19.6}, "B2GP-PLYP-D3(BJ) against ωB97M-V": {"on_each_member's_sign": {"agree": 19, "disagree": 0}, "on_each_pair's_order": {"agree": 164, "disagree": 2, "too_close_to_tell": 5}, "mean_difference": 0.0832, "mean_absolute_difference_as_percent_of_the_mean_size": 5.9, "mean_absolute_difference_in_changes_between_members_as_percent_of_their_mean_size": 17.4}, "CCSD(T) against ωB97M-V": {"on_each_member's_sign": {"agree": 12, "disagree": 0}, "on_each_pair's_order": {"agree": 60, "disagree": 1, "too_close_to_tell": 5}, "mean_difference": -0.112, "mean_absolute_difference_as_percent_of_the_mean_size": 6.6, "mean_absolute_difference_in_changes_between_members_as_percent_of_their_mean_size": 19.3}}}]}